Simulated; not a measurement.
{"formula": "Na2(HF2)F2", "space_group": "P2/m", "property": "magnetic ground state among collinear orders", "method": {"name": "r²SCAN", "program": "dft", "known_error": "On insulators without a U in our tests, it told rightly whether a magnet has a net moment or is an antiferromagnet in 124 of 135, missed measured ordered moments by 0.4 μB on average, and gave an order to 9 of 22 that really have none. Its competing phases and elements may have used any of our builds. Put on one zero, their energies agreed within 0.13 meV per atom in nine of ten, but about one magnetic run in fifty ended in another state."}, "notes": ["The moments are spins alone, and a site's is that within a sphere whose radius is about 0.4 of its atom's shortest bond.", "A label such as F2 counts that element's sites, in the structure's order.", "Where the moments lie on non-metals, the gap in r²SCAN can be far narrower than a hybrid functional's."], "caution": "Some of these results are doubtful; see the notes after them.", "structure": {"cell": {"a": 4.642, "b": 3.512, "c": 5.969, "beta": 110.8}, "sites": [["Na", "1a", 0, 0, 0], ["Na", "1h", 0.5, 0.5, 0.5], ["H", "1c", 0, 0, 0.5], ["F", "2m", 0.1678, 0, 0.4018], ["F", "2n", 0.35, 0.5, 0.0805]], "relaxed_in": "r²SCAN", "starting_structure": "a calculated one from the Materials Project"}, "values": {"magnetic_order": "ferromagnetic", "kind_of_order_is_decided_in_this_method": false, "net_moment_μB_per_formula_unit": 1.0, "magnetisation_T": 0.13, "site_moments_μB": {"F2": 0.48}, "list_of_orders": [{"order": "spins opposed in none of the F2–F2 pairs at 3.04 Å, all at 3.51 Å and all at 4.70 Å", "energy_meV_per_magnetic_atom": -0.1}, {"order": "spins opposed in none of the F2–F2 pairs at 3.04 Å, all at 3.51 Å and none at 4.70 Å", "energy_meV_per_magnetic_atom": -0.1}, {"order": "spins opposed in none of the F2–F2 pairs at 3.04 Å, half at 3.51 Å and none at 4.70 Å", "energy_meV_per_magnetic_atom": 0.0}, {"order": "parallel spins", "energy_meV_per_magnetic_atom": 0}]}, "ground_state": {"method": "r²SCAN", "program": "dft", "energy_above_hull_meV_per_atom": 41}, "notes_on_the_results": {"notes": ["By their coarse meshes of k-points, the list's energies can be several meV off.", "The lowest orders that were compared lie within 1 meV per magnetic atom of each other, so in this method the crystal would order only below about 10 K, if at all, unless other pairs of spins couple more strongly.", "The magnetic order is undecided, since the lowest states are too close to rank with confidence. One of them has opposed spins and no net moment, and the values are for another.", "No state is clearly lower than this one, of those found from 19 collinear starts. The list's distances and energies, per magnetic atom, are from rougher runs with fewer k-points, on the structure relaxed from parallel spins. With the full k-points, and relaxed only where that promised a gain, the best other state lies 0.1 meV per magnetic atom lower. That is so slight that parallel spins are shown by convention. The gap depends on the order: in r²SCAN and on the same k-points, another state, with opposed spins and no net moment, has a gap that is 0.10 eV wider. In the rougher runs, an opposed order at +0.2 meV per magnetic atom has a gap in r²SCAN that is 0.26 eV wider than parallel spins'. The list leaves out further states, from 0.0 up. The atoms that count as magnetic here are half of the F."]}}